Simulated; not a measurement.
{"formula": "PdGa", "space_group": "P2_13", "property": "relaxed structure and ground state", "method": {"name": "PBE0", "program": "dft", "in_general": "The crystal is relaxed with density functional theory in a plane-wave PAW code, using PBE0, a hybrid functional with a quarter of exact exchange, with spin. DFT starts from a learned potential's guess (PET-MAD or PET-OMat) where that lies near the starting structure, and from the starting structure too where the guess goes far. A few collinear magnetic orders are tried wherever a moment survives, and the relaxation keeps the starting symmetry unless such an order lowers it. All this is at 0 K, for perfectly ordered crystals, without zero-point energy, spin–orbit coupling, a Hubbard U or long-range dispersion forces. Here r²SCAN relaxes each crystal first and searches its magnetic orders. PBE0 then relaxes it again on a coarser k-mesh, and its energy is corrected to the usual mesh by the change that r²SCAN shows between the two. In HSE06, where we tested it, that leaves an error of about 2 meV per atom in an insulator, and up to 20 in a metal. Where both functionals give a crystal no moments and a gap of over 0.15 eV, and r²SCAN shows that the coarser mesh displaces its structure, that is corrected in the same way."}, "notes": ["PBE0 began from r²SCAN's result, and ran on a coarser k-mesh. Its energy is corrected to the usual mesh by the change that r²SCAN shows between the two, which in a metal leaves it uncertain by 5 to 20 meV per atom."], "values": {"volume_Å3_per_atom": 14.8, "density_g_per_cm3": 9.88, "formation_energy_eV_per_atom": -0.831, "band_gap_eV": 0.0, "magnetic_order": "none"}, "structure": {"cell": {"a": 4.91}, "sites": [["Pd", "4a", 0.3599, 0.3599, 0.3599], ["Ga", "4a", 0.6583, 0.6583, 0.6583]], "relaxed_in": "PBE0", "starting_structure": "a measured one from the Crystallography Open Database", "before_relaxation": {"space_group": "P2_13", "cell": {"a": 4.897}, "sites": [["Pd", "4a", 0.3576, 0.3576, 0.3576], ["Ga", "4a", 0.657, 0.657, 0.657]]}}, "measured": ["Measured at 295 K: a = 4.897 Å (Armbrüster et al., Zeitschrift für Kristallographie - New Crystal Structures 225, 617, 2010; COD 8103055). The relaxed volume is 0.8% larger. In the measured cell, the relaxed fractional coordinates put every atom within 0.02 Å of its measured place."], "notes_on_the_results": {"notes": ["Relaxed PdGa: space group P2_13, 8 atoms in the primitive cell, 14.80 Å³ per atom, 9.88 g/cm³", "Neighbours: Pd has 7 Ga (1 at 2.54, 3 at 2.57 and 3 at 2.73 Å) and 6 Pd at 3.01 Å. Ga has 7 Pd (1 at 2.54, 3 at 2.57 and 3 at 2.73 Å) and 6 Ga at 3.04 Å.", "Formation energy: −0.831 eV per atom, from fcc Pd (space group Fm-3m, ferromagnetic in the lowest state that our search found in PBE0, unlike the real metal) and α-Ga (space group Cmce).", "Magnetism: no moments. No lower state with moments came from a search in r²SCAN, or from a start with high spins in PBE0.", "r²SCAN had relaxed the crystal to 14.75 Å³ per atom.", "Band gap (PBE0): none, so it is a metal."]}, "run_times": {"this_calculation": ["r²SCAN single point, 7 runs (8 atoms): from 3 s (5×5×5 k-mesh) to 51 s (250 k-points, spin-polarised, light settings) on 4 vCPUs, summing to 2.6 min.", "r²SCAN relaxation (8 atoms, 432 k-points, 6 steps): 86 s on 4 vCPUs (Intel Xeon).", "PBE0 single point, 3 runs (8 atoms, 5×5×5 k-mesh): from 25 s to 2.0 min (spin-polarised) on 16 vCPUs (AMD EPYC), summing to 3.3 min.", "PBE0 relaxation (8 atoms, 5×5×5 k-mesh, 5 steps): 1.7 min on 16 vCPUs (AMD EPYC).", "Together these used 96 vCPU-minutes."]}}